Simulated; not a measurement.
{"formula": "Ca2MnIr4Si3", "space_group": "P-4m2", "property": "magnetocrystalline anisotropy and orbital moments", "method": {"name": "r²SCAN with spin–orbit coupling, in the projected form, by second variation, summed by tetrahedra", "program": "dft", "known_error": "On 20 ferromagnetic metals in our tests, given their measured structures and orders, it had the measured easy direction for 16 and the anisotropy constant within a factor of two for 10, but another order can reverse its sign. r²SCAN has no unique form for spins that can tilt. On 60 random magnets with small cells, in the DFT code but with smearing, older PAW data and coarser k-meshes, the spin–orbit part in its multicollinear form, which we trust less, differed from the projected form's by a median of 21%, and had the other sign for 6. In the projected form, second variation came within 10% of self-consistent runs for 56 of the 58 of those that had both."}, "notes": ["In the calculated order, spins are opposed in all of the Mn–Mn pairs at 4.12 Å and in none at 5.82 Å. The real crystal's pattern can be another.", "With so heavy an element, second variation can be a third off a self-consistent result.", "The anisotropy is for 0 K, and includes the dipolar energy. We haven't tested the orbital moments against measurements.", "An element's sites are numbered as they come in the structure.", "The remaining notes are on the crystal's structure and ground state.", "r²SCAN can give a metal moments that are too large, or that the real one lacks, and can choose the wrong order."], "values": {"anisotropy_constant_MJ_per_m3": -3.3, "anisotropy_energy_meV_per_magnetic_atom": -3.5, "easy_plane_at_right_angles_to": "c", "direction_is_clear_of_the_k_point_error": true, "orbital_moments_μB": {"spins along c": {"Mn": 0.031, "Ir2": 0.002}, "spins along a": {"Mn": 0.015, "Ir2": 0.004}}}, "structure": {"cell": {"a": 4.117, "c": 9.987}, "sites": [["Ca", "2g", 0, 0.5, 0.2515], ["Mn", "1a", 0, 0, 0], ["Ir", "1c", 0.5, 0.5, 0.5], ["Ir", "1d", 0, 0, 0.5], ["Ir", "2g", 0, 0.5, 0.865], ["Si", "1b", 0.5, 0.5, 0], ["Si", "2g", 0, 0.5, 0.6246]], "relaxed_in": "r²SCAN", "starting_structure": "a calculated one from the Alexandria database"}, "ground_state": {"method": "r²SCAN", "program": "dft", "energy_above_hull_meV_per_atom": 0, "magnetic_order": "antiferromagnetic"}, "notes_on_the_results": {"notes": ["Spin–orbit coupling is added to the collinear state by second variation. In r²SCAN the spin moments within atomic spheres are Mn ±3.53 μB.", "The spins lie in the plane at right angles to c. Along c they cost 3.49 meV per magnetic atom more, so K = −3.30 MJ/m³, to within about 0.11 from the k-points and how they are summed.", "In meV per magnetic atom, the energy along a less that along c is made of −3.72 from spin–orbit coupling in second variation with smearing, +0.22 from removing the smearing and +0.00 from the dipolar fields between the atoms (without a sample's shape). Half the change in each element's spin–orbit energy is Ca −0.03, Mn +0.26, Ir −3.60, Si +0.02. That splits what two elements cause together equally between them, and would add up to the first part if second order were exact.", "Orbital moments are means over a site's atoms, projected on orthogonalised (Löwdin) atomic orbitals, in second variation, and positive where parallel to the atom's spin.", "The dipolar part is summed over the spin density of the run without spin–orbit coupling. It leaves out each atom's field on itself, taking an atom to be all the points that lie nearest to it.", "In its projected form, r²SCAN sees the spin density only along the direction that is being tested, so a tilt of the spins away from that direction has no exchange field.", "The finest k-mesh has 1,024 points. The directions' energies are summed on it by tetrahedra, which have no smearing but converge more slowly with the k-mesh. The density, the spin and orbital moments and the elements' shares have a Gaussian smearing of 0.1 eV. The PAW data and the cutoff, of 627 eV, are the defaults of the DFT code."]}, "run_times": {"this_property": ["r²SCAN single point (20 atoms, 128 k-points, spin-polarised): 2.3 min on 8 vCPUs (Intel Xeon).", "NumPy and SciPy, dipolar sum over the spin density: 29 s on 8 vCPUs (Intel Xeon).", "r²SCAN single point with force-theorem magnetic anisotropy, continued from the converged state, 2 runs (20 atoms, 128 k-points, spin-polarised): 4.9 min and 17 min (1,024-point k-mesh for the non-self-consistent bands) on 8 vCPUs (Intel Xeon).", "Together these used 3.2 vCPU-hours."]}}